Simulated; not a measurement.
{"formula": "GaSBr", "space_group": "Pca2_1", "property": "refractive index and optical absorption", "method": {"name": "r²SCAN+rVV10 by independent particles, moved to HSE06's gap, without excitons, local fields, phonons or spin–orbit coupling", "program": "dft", "known_error": "In our tests on 54 crystals with direct gaps over 1.2 eV, it missed the refractive index measured below the gap by 3% on average, while Abbe numbers were about a quarter too high, and absorption near the edge was often only half the measured."}, "notes": ["Local fields would lower the index and the absorption most for light polarised perpendicular to its layers. In our tests on four layered semiconductors, that index less the one within the layers was 0.2 to 0.6 too high, so a large birefringence may be half the real one, and a small one many times too small or of the wrong sign.", "The onsets share the error of HSE06's gap. In our tests on 150 semiconductors to which it gave 1 to 4 eV, HSE06 missed the measured gap by 0.3 eV on average, and was up to about 1 eV too narrow in ionic ones.", "The remaining notes are on the crystal's structure and ground state.", "The gap in r²SCAN+rVV10 is typically 20 to 30% too narrow, by our tests."], "caution": "Some of these results are doubtful; see the notes after them.", "values": {"refractive_index_at_long_wavelengths": 2.11, "electronic_permittivity": 4.47, "refractive_index_at_589_nm": 2.19, "refractive_index_at_589_nm_by_polarisation": {"along a": 2.17, "along b": 2.19, "along c": 2.21}, "birefringence_at_long_wavelengths": 0.035, "birefringence_at_589_nm": 0.043, "abbe_number": 20, "onset_of_direct_absorption_at_1_per_μm_eV": 3.9, "onset_above_band_gap_eV": 0.04, "onset_of_direct_absorption_at_10_per_μm_eV": 4.42, "direct_absorption_at_589_nm_per_μm": 0, "efficiency_of_an_ideal_solar_cell_0.5_μm_thick_by_direct_absorption_percent": 0.1}, "structure": {"cell": {"a": 6.395, "b": 8.06, "c": 6.055}, "sites": [["Ga", "4a", 0.0835, 0.1201, 0], ["S", "4a", 0.0728, 0.1215, 0.3828], ["Br", "4a", 0.06, 0.6388, 0.3763]], "relaxed_in": "r²SCAN+rVV10", "starting_structure": "a calculated one, made by putting other elements into a structure from the Materials Project or the Crystallography Open Database and relaxing it with the learned potential PET-OMat"}, "ground_state": {"method": "r²SCAN+rVV10", "program": "dft", "energy_above_hull_meV_per_atom": 0, "magnetic_order": "none"}, "notes_on_the_results": {"notes": ["Every transition is moved up by 0.70 eV, which makes the least direct gap 3.87 eV, as in HSE06. That is also its band gap.", "The transition across r²SCAN+rVV10's least direct gap, at Γ, is allowed: its Kane energy 2|p|²/m is 2.76 eV, as a mean over polarisations (0.00 along a, 0.00 along b and 8.3 along c). Another strong transition lies only 0.08 eV higher, and isn't counted.", "Some polarisation reaches 1 per μm at 3.87 eV, and at 4.16 eV all of them do, a spread of 0.30 eV. By axis, it is first reached at 3.95 eV along a, 4.16 eV along b and 3.87 eV along c.", "Up to 11 eV, the mean ε₂, smoothed by 0.1 eV, has peaks of 4.4 at 5.1 eV, 7.4 at 7.0 eV and 6.7 at 7.7 eV.", "Spin–orbit coupling, which is left out, narrows the least direct gap by 0.12 eV, and may move the onsets by as much.", "The remaining notes are on the crystal's structure and ground state.", "The crystal's relaxation moved far from the starting structure."]}, "run_times": {"this_property": ["HSE06 single point with band energies (12 atoms, 3×3×3 k-mesh, bands at 9 k-points): 23 s on 16 vCPUs (AMD EPYC).", "r²SCAN+rVV10 single point with independent-particle optics (12 atoms, 72 k-points, 36-point k-mesh for the optics, 109 bands, k·p interpolation between the k-points): 75 s on 4 vCPUs (Intel Xeon).", "r²SCAN+rVV10 single point with independent-particle optics (12 atoms, 72 k-points, 1 k-point for the optics, 25 empty bands): 57 s on 4 vCPUs (Intel Xeon).", "Together these used 15 vCPU-minutes."]}}